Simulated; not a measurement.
{"formula": "Sr2GaIrO6", "space_group": "P2_1/c", "property": "refractive index and optical absorption", "method": {"name": "r²SCAN by independent particles, moved to HSE06's gap, without excitons, local fields, phonons or spin–orbit coupling", "program": "The DFT code (and the DFT code for the ground state's spin–orbit coupling)", "known_error": "We have no test on magnets, and in our tests on 54 other crystals with direct gaps over 1.2 eV, it missed the refractive index measured below the gap by 3% on average."}, "notes": ["Spin–orbit coupling, which is left out, may change the gap and this spectrum.", "The onsets share the error of HSE06's gap. In our one test on a magnet of a 4d or 5d metal HSE06's gap was about 2 eV wider than the measured one, and in 44 magnetic insulators of 3d metals it missed by 0.7 eV on average.", "The remaining notes are on the crystal's structure and ground state.", "The crystal's structure is within 0.1 Å of space group C2/m.", "The ground state's two gaps alone don't show whether spin–orbit coupling has inverted the bands.", "The magnetic orders were compared without spin–orbit coupling, which is strong on Ir, and can change which is lowest.", "r²SCAN can choose the wrong magnetic order, or give one to a crystal that really has none."], "caution": "Some of these results are doubtful; see the notes after them.", "structure": {"cell": {"a": 5.562, "b": 5.5, "c": 9.588, "beta": 125.4}, "sites": [["Sr", "4e", 0.2511, -0.0002, 0.7498], ["Ga", "2a", 0, 0, 0], ["Ir", "2d", 0.5, 0, 0.5], ["O", "4e", 0.1963, 0.002, 0.2475], ["O", "4e", 0.2799, 0.7455, 0.0241], ["O", "4e", 0.278, 0.247, 0.0297]], "relaxed_in": "r²SCAN", "starting_structure": "a calculated one from the Alexandria database"}, "values": {"refractive_index_at_long_wavelengths": 2.74, "electronic_permittivity": 7.5, "refractive_index_at_589_nm": 1.69, "refractive_index_at_589_nm_by_polarisation": {"perpendicular to the ab plane": 1.17, "at 28° from a": 1.88, "at 28° from b": 2.02}, "birefringence_at_long_wavelengths": 0.229, "birefringence_at_589_nm": 0.845, "abbe_number": null, "onset_of_direct_absorption_at_1_per_μm_eV": 1.49, "onset_above_band_gap_eV": 0.13, "onset_of_direct_absorption_at_10_per_μm_eV": 1.6, "direct_absorption_at_589_nm_per_μm": 31, "efficiency_of_an_ideal_solar_cell_0.5_μm_thick_by_direct_absorption_percent": 27.6}, "ground_state": {"method": "r²SCAN", "program": "The DFT code, and the DFT code for spin–orbit coupling, in r²SCAN's locally collinear form", "energy_above_hull_meV_per_atom": 16, "magnetic_order": "antiferromagnetic"}, "notes_on_the_results": {"notes": ["Every transition is moved up by 1.21 eV, which makes the least direct gap 1.49 eV, as in HSE06. The band gap in HSE06 is 1.36 eV, and without phonons nothing is absorbed between the two.", "The transition across r²SCAN's least direct gap is forbidden or nearly so: its Kane energy 2|p|²/m is under 0.01 eV. The first transition at that point whose mean Kane energy is 1 eV or more lies 1.76 eV higher.", "The polarisations' onsets lie close together: their spread, from where one reaches 1 per μm to where all do, is 0.07 eV.", "Up to 8 eV, the mean ε₂, smoothed by 0.1 eV, has peaks of 12 at 1.7 eV, 6.7 at 2.5 eV, 4.0 at 3.9 eV and 4.3 at 7.6 eV.", "Light of 589 nm lies above the direct gap, so the index there is the real part of a complex one, which we haven't tested and which can change fast with the wavelength. The mean index doesn't rise from 656 nm to 486, where it is 2.54 and 1.54, so it has no Abbe number.", "The mean indices, the absorption, its onsets and the efficiency are from n and k averaged over the three principal polarisations, whose permittivities are the eigenvalues of the complex tensor. The electronic permittivity is the mean of those eigenvalues in the static limit, and so needn't be the mean index squared. At 589 nm the three polarisations have indices of 1.18, 1.91 and 1.97, and coefficients 4πk/λ of 51, 30 and 11 per μm. The principal polarisations aren't all linear here, so their indices differ from those of linear ones, which give the birefringence. Where the polarisations differ much, a real film or powder can be far from their mean, depending on its grains' size and orientation. Strong transitions at lower photon energies push at least one polarisation's ε₁ near or below zero there. Local fields and those transitions' lifetimes would move and weaken that resonance, so the values at this wavelength are only rough.", "Sunlight (AM1.5G) offers 34.5 mA/cm² above the band gap of 1.36 eV, of which a film 500 nm thick on a mirror, with no reflection at its front, absorbs 28.4 by direct transitions. With only the radiative loss of a perfect absorber with that gap, a film's efficiency would be 27.6%. That is as uncertain as the absorption near the edge.", "The shift exceeds the gap that it corrects, so the strength of the absorption near the edge is uncertain. Where that absorption is strong, the index is uncertain too, even at long wavelengths. In a magnet one shift for all transitions is crude, and those within an ion's own shell, which colour many such crystals, are missing. Its magnetic order, with its orbitals, has less symmetry than the given structure, and so adds to any difference between polarisations. Domains, or warmth, would average that part out. If p, d or f levels of Ir form a band edge, spin–orbit coupling mixes them, which can brighten a weak or forbidden transition, though not one that parity forbids.", "HSE06 can hold up moments and open a false gap in a compound of a 4d or 5d metal that is really a metal, as many ruthenates and molybdates are.", "The remaining notes are on the crystal's structure and ground state.", "In its magnetic order, a distortion strains the crystal by up to 0.2% and shifts atoms by up to 0.04 Å, which is averaged out in the structure that is given.", "Without a U, the gap in r²SCAN of a compound with moments on an open d shell can be several times too narrow.", "By the formula's charges, its Ir has four 5d electrons, and in an octahedron spin–orbit coupling usually leaves such an ion with no moment (J = 0). So the real crystal may well have no moments on Ir, and no order of them. In our tests K₂OsBr₆ and Ba₂YIrO₆ kept their moments even with the coupling, though both are really non-magnetic (Warzanowski et al., doi:10.1103/PhysRevB.108.125120, 2023; and Hammerath et al., arXiv:1707.06027, 2017).", "The two runs' gaps are 0.32 eV with the coupling and 0.16 eV without it. The gap with the coupling is given as it stands, so its difference from the ground state's own gap includes the change of PAW data. With the coupling, single spins ended up to 70° from their starting order and axis, so its changes include that.", "With spin–orbit coupling, Ir's spin density can point many ways within each atom, and r²SCAN has no unique form for that. The run with it takes the locally collinear form, which follows the spin's direction at each point. The gap and Ir's spin can depend strongly on that choice, and on the code. The projected form, which is the DFT code's default and takes only the spin along one axis, tends to give narrower gaps, and the multicollinear form wider ones. None is known to be the most accurate."]}, "run_times": {"this_property": ["HSE06 single point with band energies (40 atoms, 16 k-points, bands at 2 k-points, spin-polarised): 88 s on 32 vCPUs (AMD EPYC).", "r²SCAN single point with independent-particle optics (40 atoms, 90 k-points, 340 bands, k·p interpolation between the k-points, spin-polarised): 4.6 min on 16 vCPUs (AMD EPYC).", "r²SCAN single point with independent-particle optics (40 atoms, 90 k-points, 1 k-point for the optics, 105 empty bands, spin-polarised): 2.3 min on 16 vCPUs (AMD EPYC).", "Together these used 2.6 vCPU-hours."]}}